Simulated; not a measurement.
{"material": "Pm-3m ScAl₃(110) on I4/mcm W₅Si₃(110)", "family": "joints between two conductors", "design": {"substrate": "W5Si3", "film": "ScAl3", "fit": 1}, "method": "One abrupt interface between two stoichiometric slabs in vacuum, at 0 K, with the film strained to the substrate. Indices are on the axes of each space group's standard setting. Each crystal was relaxed beforehand in r²SCAN+rVV10 in VASP. The learned potential PET-MAD ranked its faces and endings, and with D3 chose the arrangement, and but for magnetic metals and some other magnets set the film's thinning and inner displacements and each slab's far face, which DFT holds as they are. r²SCAN+rVV10 in our DFT code (PAW, 480 eV, dipole correction) relaxed up to 6 Å on each side of the interface, and the same atoms of each slab alone, for up to three pairs of endings. The values are those of the pair with the highest work of separation less the cost of its two cuts, which is the potential's less what the bare slabs gain in DFT.", "check_against_measurements": {"summary": "The works were compared with published values for 30 pairs. The 6 pairs of solid elements, whose values rest on estimated surface energies, were 0.27 J/m² off (root mean square), but the 24 of a metal on a carbide, nitride or boride, mostly measured as liquid drops and then raised by 28% (the median by which the solid metals' calculated surface energies exceed their liquids' measured surface tensions), were 1.3 J/m² too high on average, and their differences hardly beat predicting none (1.15 against 1.26 J/m²). The work functions of 41 faces, nearly all of elements, were 0.31 eV off, and 0.11 eV too low on average. Works between other compounds, and the distance, are unchecked. About a fifth of the library was added after this comparison: most of its magnets, ordered alloys and semimetals, every crystal of over 24 atoms, and those with Pr, Nd or a noble gas.", "properties": {"work of separation": {"bar": "missed, with an error in a change of 1.18 J/m², against a bar of 0.45 and 1.44 for predicting no change", "least_change_taken_as_resolved": "1.45 J/m²"}, "contact potential": {"bar": "missed, with an error in a change of 0.41 eV, against a bar of 0.30 and 0.82 for predicting no change", "least_change_taken_as_resolved": "0.45 eV"}}}, "warnings": ["Nothing tests how far the two crystals would react in time, or whether this interface could be grown. Other faces, endings or oxygen contents can give very different values."], "substrate": {"formula": "W5Si3", "space_group": "I4/mcm", "lattice_lengths_A": [9.595, 9.595, 4.925], "face": "(110)", "cells_in_the_ending": 1, "outer_planes_before_relaxing": "W₂Si, W₂ at 1.0 Å, W₂Si₂ at 2.4 Å", "on_the_relaxed_bare_face": "each element's outermost atom lies at a depth of 0.0 Å for Si and 0.3 Å for W", "bare_work_function_eV": 4.69}, "film": {"formula": "ScAl3", "space_group": "Pm-3m", "lattice_lengths_A": [4.079, 4.079, 4.079], "face": "(110)", "cells_in_the_ending": 1, "outer_planes_before_relaxing": "Al₂, ScAl at 1.4 Å, Al₂ at 2.9 Å", "on_the_relaxed_bare_face": "each element's outermost atom lies at a depth of 0.0 Å for Al and 1.3 Å for Sc", "note": "The lattice lengths are the unstrained crystal's, and the bare levels the strained film's.", "bare_work_function_eV": 4.08}, "fit": "4 cells of ScAl₃(110) on 3 of W₅Si₃(110), with [1-1-1] along [1-1-1], in 100.3 Å² and 160 atoms; the film is strained by +4.6% and +1.8% in the plane and −1.1% along its normal", "values": {"work_of_separation_J_per_m2": 3.34, "shortest_distance_across_A": 2.44, "contact_potential_eV": -0.61}, "standard_errors": {}, "definitions": {"work_of_separation_J_per_m2": "The energy to part the interface into two relaxed slabs, with the film still strained.", "shortest_distance_across_A": "The shortest distance between an atom of the substrate and one of the film.", "contact_potential_eV": "The film's work function less the substrate's, on the bare faces that join."}, "search": ["the learned potential PET-MAD, with D3's dispersion, relaxed 48 placings of 6 pairs of endings, and has a work of separation of 3.60 J/m² for this one", "W₅Si₃ ends, before relaxing and in one cell of its face, in W₂Si, W₂ at 1.0 Å, W₂Si₂ at 2.4 Å", "ScAl₃ ends, before relaxing and in one cell of its face, in Al₂, ScAl at 1.4 Å, Al₂ at 2.9 Å"], "other_endings": ["in the same DFT with ScAl₃ ending in ScAl, Al₂ at 1.4 Å, ScAl at 2.9 Å, which ranks 0.26 J/m² behind: contact potential −0.98 eV and work of separation 3.08 J/m², with a bare work function of 3.71 eV for ScAl₃ and Al–W nearest across (its joined cell's furthest atom, of Al, moved 1.74 Å; less sure, for a rearranged joined cell)", "in the same DFT with W₅Si₃ ending in Si, W₂Si at 1.0 Å, W₂ at 2.0 Å (the cut goes through a plane of Si₂, and leaves it partly filled, with Si) and ScAl₃ ending in ScAl, Al₂ at 1.4 Å, ScAl at 2.9 Å, which ranks 0.52 J/m² behind: contact potential −1.27 eV and work of separation 2.88 J/m², with a bare work function of 4.98 eV for W₅Si₃, a bare work function of 3.71 eV for ScAl₃ and Al–Si nearest across (its joined cell's furthest atom, of Al, moved 2.47 Å; less sure, for a rearranged joined cell)"], "bonding": "shortest distance across 2.44 Å (Al–Si, the film's atom first); contacts within 1.17 times their covalent radii and 0.7 Å of both atoms' shortest: Al–Si 4.0 per nm² at 2.44–2.45 Å, Al–W 27.9 per nm² at 2.48–3.07 Å, Sc–Si 2.0 per nm² at 2.88 Å", "structure": {"cell_A": [[-2.463, 6.785, 0.0], [-12.313, -6.785, 0.0], [0.0, 0.0, 38.4]], "symbols": "Si Si W W Si W W W W Si Si W W Si W W Si Si W W Si W W W W Si Si W W Si W W Si Si W W Si W W W W Si Si W W Si W W Si Si W W Si W W W W Si Si W W Si W W Si Si W W Si W W W W Si Si W W Si W W Si Si W W Si W W W W Si Si W W Si W W Sc Al Al Al Sc Al Al Al Sc Al Al Al Sc Al Al Al Sc Al Al Al Sc Al Al Al Sc Al Al Al Sc Al Al Al Sc Al Al Al Sc Al Al Al Sc Al Al Al Sc Al Al Al Sc Al Al Al Sc Al Al Al Sc Al Al Al Sc Al Al Al", "substrate_atoms": 96, "positions_from_the_learned_potential_A": [[-8.62, 0.01, 7.21], [-6.16, 0.0, 7.22], [-4.93, 4.76, 8.33], [-4.92, 2.03, 8.32], [-7.39, 3.39, 8.31], [-7.39, 1.05, 9.27], [-4.92, -1.05, 9.27], [-3.69, 3.39, 10.7], [-6.16, 3.39, 10.7], [-2.46, -1.1, 10.66], [-4.92, 1.1, 10.66], [-4.92, -1.0, 12.02], [-7.39, 1.0, 12.02], [-7.39, 3.39, 12.94], [-4.93, 2.03, 13.05], [-4.93, 4.76, 13.05], [-6.16, 0.0, 14.06], [-8.62, -0.0, 14.06], [-4.95, -2.03, 15.01], [-7.42, 2.02, 15.04], [-4.92, 3.39, 15.1], [-4.94, 1.02, 16.06], [-2.45, -1.02, 16.06], [-6.15, 3.41, 17.31], [-3.7, 3.37, 17.31], [-4.92, -1.09, 17.32], [-7.42, 1.18, 17.45], [-2.46, -0.92, 18.82], [-4.93, 0.92, 18.82], [-4.93, 3.39, 19.53], [-7.2, 2.11, 19.81], [-4.83, -1.94, 19.59], [-3.7, 0.01, 7.21], [-1.24, 0.0, 7.22], [-12.32, -2.02, 8.33], [-12.31, -4.76, 8.32], [-2.47, 3.39, 8.31], [-2.46, 1.05, 9.27], [-2.46, 5.73, 9.27], [-11.08, -3.39, 10.7], [-13.54, -3.39, 10.7], [-12.31, -1.1, 10.66], [-12.31, -5.69, 10.66], [-2.46, 5.78, 12.02], [-2.46, 1.0, 12.02], [-2.46, 3.39, 12.94], [-12.31, -4.76, 13.05], [-12.31, -2.03, 13.05], [-1.23, 0.0, 14.06], [-3.69, -0.0, 14.06], [-2.44, 4.76, 15.04], [-2.44, 2.03, 15.01], [-12.25, -3.4, 15.19], [-12.28, -5.81, 16.09], [-12.29, -1.02, 16.13], [-13.53, -3.41, 17.41], [-11.08, -3.4, 17.58], [-2.43, 5.6, 17.46], [-2.47, 1.09, 17.32], [-12.22, -1.08, 18.91], [-12.33, -5.89, 18.78], [-12.66, -3.55, 19.81], [-2.55, 1.94, 19.59], [-2.65, 4.66, 19.82], [-13.55, 0.01, 7.21], [-11.09, 0.0, 7.22], [-7.39, -2.02, 8.33], [-9.85, 2.03, 8.32], [-9.85, -3.39, 8.31], [-12.31, 1.05, 9.27], [-9.85, -1.05, 9.27], [-6.16, -3.39, 10.7], [-8.62, -3.39, 10.7], [-7.38, -1.1, 10.66], [-9.85, 1.1, 10.66], [-9.85, -1.0, 12.02], [-12.31, 1.0, 12.02], [-9.85, -3.39, 12.94], [-9.85, 2.03, 13.05], [-7.39, -2.03, 13.05], [-11.08, -0.0, 14.06], [-13.54, -0.0, 14.06], [-9.85, -2.03, 15.1], [-9.85, -4.75, 15.1], [-7.45, -3.39, 15.19], [-9.87, 1.01, 16.13], [-7.42, -0.97, 16.1], [-8.62, -3.39, 17.58], [-6.17, -3.37, 17.41], [-9.89, -1.07, 17.5], [-12.27, 1.06, 17.5], [-7.37, -0.9, 18.78], [-9.93, 1.07, 18.9], [-7.04, -3.24, 19.81], [-10.2, -4.91, 19.83], [-9.51, -1.88, 19.83], [-8.63, -1.7, 31.19], [-11.09, -0.01, 31.18], [-11.1, -2.54, 29.84], [-13.53, -0.87, 29.84], [-11.09, -0.01, 28.29], [-8.62, -1.7, 28.35], [-13.55, -0.85, 26.93], [-11.08, -2.56, 26.92], [-8.62, -1.69, 25.49], [-11.09, -0.01, 25.44], [-11.13, -2.53, 24.13], [-13.5, -0.85, 24.01], [-11.08, -0.01, 22.46], [-8.63, -1.68, 22.61], [-13.49, -0.47, 21.13], [-11.14, -2.72, 21.51], [-11.09, -5.1, 31.19], [-1.24, 3.38, 31.18], [-1.25, 0.86, 29.84], [-3.68, 2.52, 29.84], [-1.24, 3.38, 28.29], [-11.08, -5.1, 28.35], [-3.7, 2.54, 26.93], [-1.23, 0.83, 26.92], [-11.09, -5.11, 25.49], [-13.52, -3.41, 25.46], [-1.2, 0.79, 23.99], [-3.66, 2.48, 24.18], [-1.29, 3.32, 22.57], [-11.08, -5.11, 22.61], [-3.87, 2.64, 21.63], [-1.21, 0.36, 21.1], [-3.7, 5.08, 31.19], [-3.7, -0.01, 31.18], [-6.17, 4.25, 29.84], [-6.14, -0.87, 29.84], [-3.7, -0.01, 28.29], [-3.7, 5.08, 28.35], [-6.16, -0.85, 26.93], [-6.15, 4.23, 26.92], [-3.65, 5.08, 25.5], [-3.7, -0.01, 25.44], [-6.2, 4.29, 24.18], [-6.19, -0.81, 23.99], [-3.69, -0.01, 22.46], [-3.61, 5.07, 22.62], [-6.18, -0.37, 21.1], [-5.99, 4.13, 21.63], [-6.16, 1.69, 31.19], [-8.62, 3.38, 31.18], [-8.64, 0.86, 29.84], [-8.61, -4.26, 29.84], [-8.62, 3.38, 28.29], [-6.16, 1.69, 28.35], [-8.63, -4.25, 26.93], [-8.62, 0.83, 26.92], [-6.2, 1.68, 25.5], [-6.18, -3.39, 25.46], [-8.67, 0.84, 24.02], [-8.59, -4.27, 24.12], [-6.11, -3.34, 22.58], [-6.25, 1.7, 22.63], [-8.57, -4.08, 21.51], [-8.67, 0.46, 21.13]], "relaxed_positions_A": [[-8.62, 0.01, 7.21], [-6.16, 0.0, 7.22], [-4.93, 4.76, 8.33], [-4.92, 2.03, 8.32], [-7.39, 3.39, 8.31], [-7.39, 1.05, 9.27], [-4.92, -1.05, 9.27], [-3.69, 3.39, 10.7], [-6.16, 3.39, 10.7], [-2.46, -1.1, 10.66], [-4.92, 1.1, 10.66], [-4.92, -1.0, 12.02], [-7.39, 1.0, 12.02], [-7.39, 3.39, 12.94], [-4.93, 2.03, 13.05], [-4.93, 4.76, 13.05], [-6.16, 0.0, 14.06], [-8.62, 0.0, 14.06], [-4.94, -2.03, 15.02], [-7.4, 2.01, 15.05], [-4.93, 3.39, 15.1], [-4.94, 1.02, 16.09], [-2.45, -1.02, 16.09], [-6.15, 3.42, 17.33], [-3.7, 3.37, 17.33], [-4.94, -1.1, 17.33], [-7.42, 1.18, 17.46], [-2.45, -0.9, 18.86], [-4.94, 0.9, 18.86], [-4.93, 3.39, 19.55], [-7.18, 2.1, 19.83], [-4.84, -1.93, 19.59], [-3.7, 0.01, 7.21], [-1.24, 0.0, 7.22], [-12.32, -2.02, 8.33], [-12.31, -4.76, 8.32], [-2.47, 3.39, 8.31], [-2.46, 1.05, 9.27], [-2.46, 5.73, 9.27], [-11.08, -3.39, 10.7], [-13.54, -3.39, 10.7], [-12.31, -1.1, 10.66], [-12.31, -5.69, 10.66], [-2.46, 5.78, 12.02], [-2.46, 1.0, 12.02], [-2.46, 3.39, 12.94], [-12.31, -4.76, 13.05], [-12.31, -2.03, 13.05], [-1.23, 0.0, 14.06], [-3.69, 0.0, 14.06], [-2.45, 4.78, 15.05], [-2.45, 2.03, 15.02], [-12.25, -3.4, 15.2], [-12.31, -5.82, 16.1], [-12.29, -1.0, 16.14], [-13.53, -3.41, 17.41], [-11.09, -3.43, 17.59], [-2.43, 5.6, 17.46], [-2.45, 1.09, 17.33], [-12.28, -1.08, 18.92], [-12.35, -5.89, 18.78], [-12.68, -3.54, 19.83], [-2.55, 1.93, 19.59], [-2.67, 4.68, 19.83], [-13.55, 0.01, 7.21], [-11.09, 0.0, 7.22], [-7.39, -2.02, 8.33], [-9.85, 2.03, 8.32], [-9.85, -3.39, 8.31], [-12.31, 1.05, 9.27], [-9.85, -1.05, 9.27], [-6.16, -3.39, 10.7], [-8.62, -3.39, 10.7], [-7.38, -1.1, 10.66], [-9.85, 1.1, 10.66], [-9.85, -1.0, 12.02], [-12.31, 1.0, 12.02], [-9.85, -3.39, 12.94], [-9.85, 2.03, 13.05], [-7.39, -2.03, 13.05], [-11.08, 0.0, 14.06], [-13.54, 0.0, 14.06], [-9.87, -2.04, 15.13], [-9.83, -4.75, 15.13], [-7.46, -3.39, 15.2], [-9.87, 1.0, 16.14], [-7.39, -0.96, 16.1], [-8.61, -3.36, 17.59], [-6.17, -3.38, 17.41], [-9.93, -1.08, 17.55], [-12.23, 1.07, 17.55], [-7.36, -0.9, 18.78], [-9.89, 1.08, 18.92], [-7.02, -3.25, 19.83], [-10.25, -4.91, 19.86], [-9.46, -1.88, 19.86], [-8.62, -1.7, 31.24], [-11.09, -0.0, 31.24], [-11.1, -2.53, 29.9], [-13.53, -0.87, 29.9], [-11.09, -0.0, 28.35], [-8.62, -1.7, 28.4], [-13.55, -0.85, 26.98], [-11.08, -2.55, 26.98], [-8.62, -1.69, 25.52], [-11.08, -0.0, 25.49], [-11.12, -2.54, 24.14], [-13.53, -0.84, 24.04], [-11.08, -0.0, 22.52], [-8.66, -1.69, 22.65], [-13.49, -0.49, 21.18], [-11.12, -2.7, 21.5], [-11.09, -5.09, 31.24], [-1.24, 3.39, 31.24], [-1.25, 0.86, 29.9], [-3.68, 2.53, 29.9], [-1.24, 3.39, 28.35], [-11.08, -5.09, 28.4], [-3.7, 2.54, 26.98], [-1.23, 0.84, 26.98], [-11.08, -5.1, 25.52], [-13.53, -3.42, 25.49], [-1.19, 0.78, 24.01], [-3.66, 2.5, 24.19], [-1.27, 3.31, 22.56], [-11.05, -5.1, 22.65], [-3.86, 2.65, 21.63], [-1.2, 0.39, 21.15], [-3.7, 5.09, 31.24], [-3.7, -0.0, 31.24], [-6.17, 4.26, 29.9], [-6.14, -0.87, 29.9], [-3.7, -0.0, 28.35], [-3.7, 5.09, 28.4], [-6.16, -0.85, 26.98], [-6.15, 4.23, 26.98], [-3.67, 5.09, 25.53], [-3.7, -0.0, 25.48], [-6.19, 4.27, 24.19], [-6.2, -0.79, 24.01], [-3.7, -0.0, 22.53], [-3.59, 5.06, 22.64], [-6.19, -0.39, 21.15], [-6.0, 4.12, 21.63], [-6.16, 1.69, 31.24], [-8.62, 3.39, 31.24], [-8.64, 0.86, 29.9], [-8.61, -4.26, 29.9], [-8.62, 3.39, 28.35], [-6.16, 1.69, 28.4], [-8.63, -4.24, 26.98], [-8.62, 0.84, 26.98], [-6.18, 1.69, 25.53], [-6.17, -3.38, 25.49], [-8.63, 0.83, 24.04], [-8.58, -4.25, 24.14], [-6.12, -3.32, 22.56], [-6.26, 1.72, 22.65], [-8.58, -4.09, 21.5], [-8.67, 0.48, 21.19]], "largest_force_eV_per_A": 0.021}, "run_times": ["structure search with the learned potential PET-MAD and D3 (160 atoms): 466 s on 16 vCPUs (AMD EPYC).", "r²SCAN+rVV10 relaxation of a slab in our DFT code, 7 runs (64 to 160 atoms): 25 to 423 s each on 16 vCPUs (AMD EPYC, Intel Xeon).", "r²SCAN+rVV10 single point of a slab in our DFT code, 7 runs (64 to 160 atoms): 21 to 228 s each on 16 vCPUs (AMD EPYC)."]}